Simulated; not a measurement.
{"material": "amorphous SiO₂/largely crystalline HfO₂ with an oxide layer of 75% Mo and 25% Gd", "family": "dipole layers between amorphous silica and largely crystalline hafnia", "design": {"dopant": "Mo", "codopant": "Gd", "share": 25}, "added_cations_1e14_per_cm2": {"Gd": 1.81, "Mo": 5.44}, "method": "Learned potentials made this structure. NEP89 quenched the two films, and PET-MAD relaxed them, and then, with every mass set to 25 u, melted the middle of the stack at 5000 K, held it at 3200 K for 4.5 ps, cooled it to 1400 K in 9 ps and then to 100 K, and relaxed it. r²SCAN in VASP at 420 eV (PAW, Γ point, dipole correction) then relaxed it for up to 12 steps, towards 0.12 eV/Å. Atoms tagged 0 stayed where the potentials put them, and those tagged 2 moved as one body. A threshold shift is the vacuum step of a blank, which is the same stack with a layer of HfO₂, less this stack's. The learned potential is poor for open 4f shells, so it melted Y in place of Gd, and only the DFT relaxation tells the two apart. There Gd is trivalent, with its 4f electrons held in the core, so their levels are left out of the gap. Our DFT code has no PAW file of Eu, Gd or Yb with 4f in the core, so VASP calculated these cells. The undoped ones are our DFT code's.", "check_against_measurements": "This method missed its check: for six elements, differences between mean shifts were 0.32 V off, where 0.25 was allowed and predicting no change gives 0.44. That supports a large change's direction, and not its size. The other quantities are unchecked. Measured with Gd alone, in other stacks: about −0.35 V from a cap of unknown dose, though +0.11 V without the gate's silicon overlayer (Caraveo-Frescas et al., Applied Physics Letters, 2012). No measured shift was compared for Mo.", "limits": "There is no silicon channel, gate metal or fixed charge, and the layer was put at the interface by hand. The potentials have no explicit long-range electrostatics. PET-MAD's energies favour large dipoles more than r²SCAN's do, so it probably exaggerates differences between layers. The slab's free faces can set its gap. The melt's height is fixed by an assumed volume for each oxide, which the added thickness mostly repeats.", "note": "This is one small glass. Its step scatters from glass to glass by 0.6 to 1.2 V, depending on the layer, so only the mean of many is a prediction. A state's shares are of its weight inside VASP's PAW spheres, and another division would give other shares.", "zero_of_the_shifts": "The blank only adds HfO₂ to HfO₂, which should shift nothing, yet its vacuum step lies 0.26 ± 0.05 V from that of the stack with no layer, for an unknown cause. So the zero of these shifts is unsure by about that much, and those from the blank were mostly more negative than the measured ones.", "threshold_shift_of_all_cells_V": {"mean": -0.372, "standard_error": 0.076, "cells": 127, "mean_from_the_stack_with_no_layer": -0.111}, "r2SCAN": {"vacuum_step_hafnia_less_silica_eV": -1.828, "slab_gap_eV": 2.078, "highest_filled_state_shares": {"Si": 0.01, "O": 0.97, "Hf": 0.0, "Mo": 0.0, "Gd": 0.02}, "lowest_empty_state_shares": {"Si": 0.0, "O": 0.23, "Hf": 0.07, "Mo": 0.7, "Gd": 0.0}, "threshold_shift_V": -0.264, "largest_force_left_eV_per_angstrom": 0.644, "dopants": {"Gd": {"effective_coordination_number": 4.75, "oxygen_bond_angstrom": 2.248, "share_of_its_oxygens_on_Si": 0.38, "share_of_its_oxygens_on_Hf": 0.38}, "Mo": {"effective_coordination_number": 4.25, "oxygen_bond_angstrom": 1.814, "share_of_its_oxygens_on_Si": 0.19, "share_of_its_oxygens_on_Hf": 0.52}}, "Si_O_Si_bridges": 44, "oxygens_on_one_Si": 8, "O_O_bonds": 0}, "structure_from_the_learned_potentials": {"cell_angstrom": [10.5, 10.5, 30.0], "elements": "Si O Si Si Si O O O O Si O O Si O O O O O Si O O Si O O Si Si O Si O Si O O O O Si O O Si O Si O O O Si Si O Si Si Si O Si O O O Si O O O O O O O O Si O O O O O Si O O O Hf Hf Hf Hf Hf Hf O Hf O Hf O O O O O Hf Hf O O O O Hf O O O Hf O O O O O Hf O O O O Hf Hf Hf Hf O O O O O O O O Hf O Hf O O O Hf O O O O Hf O O O O Hf O Hf O O Hf O O O O O O O Mo O O Mo O O O O O O O Mo O Mo O Mo O O O O Gd Mo Gd", "tags": "11110110001110111110001100100110001001000111100100111100011001000011011112122121111121212221122221111212121121221211221111211221112211222222122211111111111111111111111111111", "positions_angstrom": [[9.21, 8.586, 11.715], [9.911, 10.035, 11.557], [4.909, 8.871, 10.161], [2.577, 7.744, 9.271], [8.864, 7.868, 6.222], [10.298, 2.171, 11.648], [2.189, 7.314, 10.802], [5.533, 2.681, 6.56], [7.373, 4.471, 5.92], [2.384, 2.802, 8.775], [2.653, 9.034, 12.847], [9.199, 3.99, 10.136], [5.325, 3.556, 10.864], [10.433, 10.126, 8.45], [5.246, 10.434, 10.438], [8.816, 1.149, 9.71], [8.298, 8.381, 10.398], [3.119, 1.561, 9.533], [7.568, 7.572, 9.192], [9.747, 3.645, 5.271], [7.304, 3.575, 8.364], [9.928, 2.061, 5.651], [6.732, 3.422, 11.707], [1.42, 0.552, 16.422], [4.35, 5.27, 8.68], [6.373, 3.944, 7.07], [3.461, 9.095, 9.402], [0.784, 9.171, 7.438], [3.167, 4.187, 8.56], [10.294, 5.991, 12.649], [0.456, 4.764, 11.833], [6.188, 0.344, 5.541], [8.029, 0.079, 7.386], [1.421, 7.861, 8.124], [0.075, 3.545, 10.833], [2.064, 2.247, 7.312], [4.922, 0.519, 7.893], [7.178, 2.39, 12.866], [10.311, 8.581, 6.301], [8.949, 4.845, 6.052], [3.718, 6.763, 8.759], [0.602, 6.286, 14.023], [6.12, 2.611, 17.295], [8.444, 4.614, 8.888], [4.666, 1.067, 9.408], [1.906, 10.106, 6.755], [2.13, 1.106, 6.178], [9.261, 0.989, 11.267], [5.07, 1.144, 6.393], [5.334, 5.141, 7.411], [3.13, 7.656, 12.11], [4.621, 7.975, 11.5], [5.484, 2.401, 9.729], [7.758, 5.983, 9.422], [7.746, 10.481, 5.78], [3.649, 1.097, 5.595], [9.071, 6.394, 5.547], [5.173, 4.967, 10.056], [2.959, 8.956, 15.652], [9.815, 1.931, 7.28], [0.899, 1.515, 5.18], [7.337, 6.955, 14.903], [9.45, 4.824, 7.609], [9.256, 0.728, 8.219], [8.181, 7.773, 7.707], [7.981, 8.925, 5.341], [4.117, 3.346, 11.869], [7.968, 1.13, 12.248], [8.751, 1.072, 5.063], [2.117, 5.758, 14.362], [6.048, 8.124, 9.277], [1.117, 3.228, 9.666], [10.154, 9.2, 14.967], [7.025, 9.206, 24.508], [5.335, 7.639, 19.516], [8.775, 6.622, 23.409], [5.272, 1.37, 23.406], [6.164, 4.706, 17.648], [5.273, 6.62, 23.41], [4.145, 0.635, 16.081], [7.179, 5.186, 20.849], [5.11, 9.151, 20.959], [5.306, 2.173, 19.157], [4.474, 4.077, 18.649], [1.772, 0.001, 24.877], [8.926, 3.742, 20.827], [0.028, 5.213, 22.929], [1.541, 6.559, 21.234], [0.024, 9.209, 24.508], [1.773, 6.62, 23.413], [0.02, 10.463, 22.924], [4.74, 0.239, 18.642], [1.719, 1.189, 21.326], [3.521, 10.458, 22.922], [0.024, 3.957, 24.51], [7.024, 2.483, 23.118], [1.771, 2.807, 24.934], [7.388, 6.01, 18.92], [8.814, 7.528, 18.802], [8.419, 8.601, 13.168], [8.74, 6.406, 21.24], [8.775, 8.058, 24.935], [8.818, 3.175, 18.082], [5.273, 10.499, 24.879], [6.848, 10.267, 20.838], [0.024, 7.739, 23.118], [2.171, 3.615, 17.551], [5.039, 6.44, 17.864], [8.771, 10.499, 24.883], [3.471, 10.479, 20.629], [8.775, 1.371, 23.408], [3.524, 9.206, 24.507], [0.188, 10.46, 20.845], [1.773, 8.06, 24.937], [5.439, 1.179, 21.184], [10.069, 8.822, 19.794], [7.025, 10.456, 22.923], [3.523, 7.733, 23.121], [7.16, 8.647, 19.487], [1.171, 8.631, 17.622], [9.386, 0.039, 17.392], [3.176, 10.001, 17.462], [0.023, 2.491, 23.115], [1.772, 2.409, 19.203], [10.417, 6.345, 19.106], [7.024, 7.733, 23.119], [8.77, 5.249, 24.88], [1.551, 7.742, 19.58], [8.736, 0.755, 21.278], [3.493, 8.53, 19.018], [5.274, 2.807, 24.932], [3.52, 5.206, 22.927], [0.072, 5.26, 20.84], [5.543, 6.364, 21.038], [7.021, 5.207, 22.924], [3.522, 2.484, 23.119], [5.271, 5.248, 24.882], [3.522, 3.955, 24.51], [8.775, 2.808, 24.936], [1.771, 1.372, 23.404], [3.519, 2.104, 19.993], [5.274, 8.058, 24.933], [7.024, 3.955, 24.508], [1.773, 5.25, 24.889], [2.052, 0.322, 18.944], [6.02, 1.977, 13.921], [10.305, 1.573, 19.481], [6.731, 3.573, 19.725], [10.238, 7.35, 11.78], [7.329, 9.663, 15.572], [3.233, 5.082, 17.373], [7.618, 4.76, 16.102], [8.948, 7.883, 16.821], [3.487, 9.991, 14.234], [2.429, 6.055, 15.963], [8.744, 5.712, 13.091], [1.196, 3.806, 20.358], [4.609, 4.571, 16.17], [2.564, 6.117, 18.653], [5.162, 9.808, 13.967], [3.1, 6.516, 13.263], [8.342, 8.386, 15.044], [1.862, 9.186, 20.984], [7.562, 4.958, 14.338], [5.946, 4.883, 13.839], [0.21, 9.8, 16.611], [8.188, 3.264, 13.867], [2.216, 4.194, 14.208], [2.946, 1.119, 13.82], [7.279, 1.122, 19.268], [3.955, 3.115, 13.928], [8.628, 2.399, 19.559], [6.166, 1.03, 15.876]]}, "structure_after_r2SCAN": {"cell_angstrom": [10.5, 10.5, 30.0], "elements": "Si O Si Si Si O O O O Si O O Si O O O O O Si O O Si O O Si Si O Si O Si O O O O Si O O Si O Si O O O Si Si O Si Si Si O Si O O O Si O O O O O O O O Si O O O O O Si O O O Hf Hf Hf Hf Hf Hf O Hf O Hf O O O O O Hf Hf O O O O Hf O O O Hf O O O O O Hf O O O O Hf Hf Hf Hf O O O O O O O O Hf O Hf O O O Hf O O O O Hf O O O O Hf O Hf O O Hf O O O O O O O Mo O O Mo O O O O O O O Mo O Mo O Mo O O O O Gd Mo Gd", "tags": "11110110001110111110001100100110001001000111100100111100011001000011011112122121111121212221122221111212121121221211221111211221112211222222122211111111111111111111111111111", "positions_angstrom": [[9.237, 8.713, 11.558], [9.959, 10.147, 11.475], [4.903, 8.889, 10.129], [2.577, 7.739, 9.251], [8.864, 7.868, 6.222], [10.308, 2.272, 11.664], [2.196, 7.262, 10.766], [5.533, 2.681, 6.56], [7.373, 4.471, 5.92], [2.384, 2.802, 8.775], [2.511, 8.984, 12.778], [9.19, 4.033, 10.136], [5.322, 3.57, 10.881], [10.433, 10.126, 8.45], [5.256, 10.442, 10.412], [8.822, 1.21, 9.701], [8.291, 8.488, 10.28], [3.122, 1.571, 9.546], [7.54, 7.589, 9.162], [9.747, 3.645, 5.271], [7.304, 3.575, 8.364], [9.928, 2.061, 5.651], [6.734, 3.45, 11.705], [1.293, 1.066, 15.96], [4.35, 5.27, 8.68], [6.373, 3.944, 7.07], [3.437, 9.103, 9.404], [0.784, 9.171, 7.438], [3.167, 4.187, 8.56], [10.311, 6.139, 12.464], [0.493, 4.87, 11.729], [6.188, 0.344, 5.541], [8.029, 0.079, 7.386], [1.421, 7.861, 8.124], [0.083, 3.607, 10.796], [2.064, 2.247, 7.312], [4.922, 0.519, 7.893], [7.214, 2.489, 12.914], [10.311, 8.581, 6.301], [8.949, 4.845, 6.052], [3.718, 6.763, 8.759], [0.589, 6.405, 13.849], [6.016, 3.402, 17.052], [8.43, 4.633, 8.883], [4.671, 1.084, 9.405], [1.906, 10.106, 6.755], [2.13, 1.106, 6.178], [9.272, 1.095, 11.266], [5.07, 1.144, 6.393], [5.334, 5.141, 7.411], [3.131, 7.651, 12.052], [4.615, 8.008, 11.477], [5.477, 2.425, 9.729], [7.742, 6.005, 9.418], [7.746, 10.481, 5.78], [3.649, 1.097, 5.595], [9.071, 6.394, 5.547], [5.161, 4.977, 10.067], [3.082, 9.393, 15.581], [9.815, 1.931, 7.28], [0.899, 1.515, 5.18], [7.348, 7.238, 14.787], [9.45, 4.824, 7.609], [9.256, 0.728, 8.219], [8.181, 7.773, 7.707], [7.981, 8.925, 5.341], [4.128, 3.339, 11.896], [8.017, 1.226, 12.3], [8.751, 1.072, 5.063], [2.078, 5.894, 14.284], [6.016, 8.121, 9.239], [1.101, 3.235, 9.632], [10.007, 9.638, 14.679], [6.889, 9.982, 24.147], [5.135, 8.407, 19.219], [8.639, 7.398, 23.048], [5.136, 2.146, 23.045], [6.108, 5.47, 17.206], [5.136, 7.396, 23.049], [4.072, 1.276, 15.568], [7.052, 5.907, 20.513], [4.962, 9.937, 20.619], [5.216, 2.97, 18.898], [4.591, 4.912, 18.498], [1.635, 0.777, 24.516], [8.886, 4.548, 20.499], [-0.108, 5.989, 22.568], [1.397, 7.365, 20.921], [-0.112, 9.985, 24.147], [1.636, 7.396, 23.052], [-0.116, 11.239, 22.563], [4.732, 1.055, 18.081], [1.585, 1.951, 20.967], [3.385, 11.234, 22.561], [-0.112, 4.732, 24.149], [6.888, 3.259, 22.757], [1.635, 3.583, 24.573], [7.318, 6.603, 18.592], [8.672, 8.203, 18.618], [8.356, 8.756, 12.944], [8.601, 7.184, 20.861], [8.638, 8.834, 24.574], [8.717, 3.822, 17.824], [5.136, 11.275, 24.518], [6.708, 11.0, 20.49], [-0.112, 8.515, 22.757], [2.265, 4.32, 17.46], [4.946, 7.23, 17.583], [8.635, 11.275, 24.522], [3.326, 11.221, 20.293], [8.638, 2.147, 23.047], [3.388, 9.982, 24.146], [0.041, 11.211, 20.509], [1.637, 8.836, 24.576], [5.324, 1.892, 20.844], [9.866, 9.592, 19.517], [6.889, 11.232, 22.562], [3.386, 8.508, 22.76], [6.973, 9.338, 19.168], [0.966, 9.368, 17.363], [9.11, 0.833, 16.81], [3.044, 10.779, 17.068], [-0.113, 3.267, 22.754], [1.64, 3.138, 18.999], [10.345, 7.104, 18.794], [6.888, 8.509, 22.758], [8.634, 6.025, 24.519], [1.434, 8.515, 19.252], [8.581, 1.566, 20.929], [3.354, 9.399, 18.727], [5.137, 3.583, 24.572], [3.383, 5.982, 22.566], [-0.022, 6.021, 20.508], [5.441, 7.137, 20.712], [6.885, 5.983, 22.564], [3.386, 3.26, 22.758], [5.135, 6.024, 24.521], [3.386, 4.731, 24.149], [8.639, 3.583, 24.575], [1.634, 2.148, 23.044], [3.43, 2.794, 19.664], [5.138, 8.834, 24.572], [6.887, 4.731, 24.147], [1.637, 6.026, 24.528], [1.957, 1.106, 18.567], [6.136, 2.145, 14.066], [10.197, 2.293, 19.182], [6.687, 4.087, 19.755], [10.279, 7.491, 11.594], [7.008, 9.977, 15.152], [3.233, 5.859, 17.232], [7.746, 5.147, 15.929], [8.802, 8.585, 16.666], [3.372, 10.186, 13.924], [2.255, 6.537, 15.811], [8.733, 5.93, 12.85], [1.129, 4.577, 20.13], [4.568, 5.41, 15.955], [2.553, 6.932, 18.499], [4.984, 10.055, 13.436], [3.136, 6.514, 13.195], [8.182, 8.773, 14.806], [1.708, 9.975, 20.633], [7.638, 5.176, 14.156], [6.014, 5.095, 13.708], [-0.022, 10.426, 16.253], [8.267, 3.477, 13.776], [2.229, 4.331, 14.381], [2.666, 1.203, 13.367], [7.156, 1.784, 18.879], [3.851, 3.004, 13.971], [8.485, 3.12, 19.332], [6.206, 1.391, 16.211]]}, "run_times": ["melt and quench of 2 cells with the learned potential PET-MAD, 64 runs (173 atoms): 2,677 to 6,083 s each on 4 vCPUs (AMD EPYC, Intel Xeon).", "r²SCAN relaxation in VASP, 128 runs (173 atoms): 1,698 to 10,120 s each on 16 vCPUs (AMD EPYC, Intel Xeon).", "HSE06 single point in VASP, 4 runs (173 atoms): 1,449 to 2,208 s each on 16 vCPUs (AMD EPYC, Intel Xeon)."]}